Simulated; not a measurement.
{"formula": "C14H12ClCuN2O4", "space_group": "C2/c", "property": "band gap", "method": {"name": "HSE06, without phonons or spin–orbit coupling, but for the values that name the coupling", "program": "dft", "known_error": "In our tests on 80 compounds of Cu or Ag, HSE06 missed the measured gap by 0.35 eV on average, and was usually too narrow."}, "notes": ["HSE06's band edges were sought on its k-mesh, at points where the ground state's bands lie at or near their edges, and where its own levels pointed to a narrower gap. So a place that symmetry doesn't fix is usually taken from those bands, and is only rough.", "Coordinates of k are in the reciprocal axes of the conventional cell.", "The remaining notes are on the crystal's structure and ground state.", "r²SCAN binds monovalent Cu in halides too weakly against divalent Cu and the metal, by 0.3 to 0.5 eV for each Cu atom in our tests against measurement. So it makes the real CuCl, CuBr and CuI unstable, and halides with less Cu too stable."], "values": {"band_gap_eV": 2.28, "gap_type": "indirect, but nearly direct", "valence_top_at": "near k = (0.48, 0, −0.29)", "conduction_bottom_at": "near k = (0.32, 0.05, 0.19)", "least_direct_gap_eV": 2.29, "least_direct_gap_at": "near k = (0.34, 0.03, 0.14)", "band_gap_with_spin_orbit_eV": 2.26}, "structure": {"cell": {"a": 11.123, "b": 11.442, "c": 10.784, "beta": 105.36}, "sites": [["N", "8f", 0.0996, 0.0043, 0.4138], ["H", "8f", 0.0502, 0.3965, 0.9379], ["H", "8f", 0.0532, 0.1699, 0.8766], ["H", "8f", 0.0618, 0.3859, 0.4727], ["H", "8f", 0.1516, 0.1731, 0.4691], ["H", "8f", 0.182, 0.2399, 0.0902], ["H", "8f", 0.212, 0.3827, 0.3159], ["Cu", "4e", 0, 0.0573, 0.25], ["C", "8f", 0.0237, 0.4435, 0.5336], ["C", "8f", 0.1071, 0.1096, 0.9471], ["C", "8f", 0.1629, 0.0826, 0.4998], ["C", "8f", 0.1674, 0.3899, 0.7265], ["C", "8f", 0.1787, 0.1483, 0.065], ["C", "8f", 0.237, 0.0511, 0.6196], ["C", "8f", 0.2465, 0.067, 0.1523], ["O", "8f", 0.1187, 0.4772, 0.6465], ["O", "8f", 0.1402, 0.2879, 0.7045], ["Cl", "4e", 0, 0.2589, 0.25]], "relaxed_in": "r²SCAN+rVV10", "starting_structure": "a measured one from the Crystallography Open Database"}, "ground_state": {"method": "r²SCAN+rVV10", "program": "dft", "energy_above_hull_meV_per_atom": 253, "band_gap_eV": 1.05, "magnetic_order": "none"}, "notes_on_the_results": {"notes": ["At their nearest, the two edges' k-points lie 0.29 Å⁻¹ apart.", "The gap with spin–orbit coupling is HSE06's, less the 0.02 eV that the coupling takes from the gap in r²SCAN on this structure.", "The remaining notes are on the crystal's structure and ground state.", "Its volume ends 5% smaller than in the measured structure from which it began. The calculation leaves out thermal and zero-point expansion."]}, "run_times": {"this_property": ["HSE06 single point with band energies (68 atoms, 18 k-points, bands at 7 k-points): 43 s on 32 vCPUs (AMD EPYC).", "r²SCAN single point, 2 runs (68 atoms): 9 s (18 k-points) and 18 s (75 k-points) on 16 vCPUs (AMD EPYC).", "r²SCAN single point with band energies, 3 runs (68 atoms, 18 k-points): from 12 s (bands at 37 k-points) to 23 s (bands at 49 k-points) on 16 vCPUs (AMD EPYC), summing to 55 s.", "r²SCAN+SOC single point with band energies (68 atoms, 18 k-points, with a search for the band edges over many further k-points): 40 s on 16 vCPUs (AMD EPYC).", "Together these used 55 vCPU-minutes.", "Of these, the runs added for a study of the band edges with spin–orbit coupling (methods run: r²SCAN, r²SCAN+SOC) used 33 vCPU-minutes.", "A calculation may also rest on runs that weren't added for it."]}}